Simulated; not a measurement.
{"formula": "Y2Ru3Ir", "space_group": "P6_3/mmc", "property": "optical response and colour of a metal", "method": {"name": "r²SCAN", "program": "dft", "known_error": "In our tests on 21 metals, its reflectance near 633 nm missed the measured one by 4 percentage points in the median, but by 19 to 28 in copper, TiN and AuAl₂, and in an earlier test by 38 in VN."}, "notes": ["The spectrum is that of independent particles, without local fields or spin–orbit coupling. The free electrons' damping isn't calculated, but taken as 0.1 eV. The transitions between bands are smeared by 0.1 eV, and their lifetimes, which would smooth peaks and dips, are left out.", "A reflectance is a flat surface's at normal incidence, and the colour is that of its mirror reflection in daylight. They and ε are means over polarisations. The film is free-standing and has that mean ε, and the sunlight is AM1.5G. The sphere is far smaller than the wavelength, and a value for a range is a mean over photon energy.", "The lowest plasmon is taken as the first energy at which ε₁ rises through zero with an ε₂ under 2, or under 5 if that zero is sharp. The strongest peak of energy loss can lie far higher. Over 8 eV ε₁ often grazes zero, so the plasmon can be many eV wide, and another zero could have counted. Its energy hasn't been tested against measurement."], "caution": "The crystal's structure or ground state is in some doubt; see the notes after the results.", "values": {"unscreened_plasma_energy_of_free_electrons_eV": 3.95, "least_unscreened_plasma_energy_over_polarisations_eV": 3.63, "polarisation_of_plasmon_and_onset": "along c", "lowest_plasmon_eV": 10.14, "interband_onset_eV": null, "reflectance_percent": {"450 nm": 59, "550 nm": 64, "633 nm": 65, "650 nm": 65}, "permittivity_at_633_nm": {"ε1": -5.4, "ε2": 35}, "interband_ε2": {"0.5 eV": 43, "0.75 eV": 41, "1 eV": 53, "1.25 eV": 42, "1.5 eV": 47, "2 eV": 34, "3 eV": 19, "5 eV": 7.2}, "plasmonic_quality_−ε1/ε2_at_633_nm": 0.15, "colour_CIELAB": {"L*": 84, "a*": 0, "b*": 3, "C*": 3}, "sunlight_absorbed_by_an_opaque_piece_percent": 36, "daylight_through_a_10_nm_film_percent": 14, "width_of_hyperbolic_range_eV": 0.0, "absorption_of_a_small_sphere_in_water_um2_per_um3": {"400 to 700 nm": 11, "700 to 1350 nm": 3.1}, "mean_interband_ε2_from_800_to_2500_nm": 45}, "structure": {"cell": {"a": 5.216, "c": 8.989}, "sites": [["Y", "4f", "1/3", "2/3", 0.0697], ["Ru", "6h", 0.829, 0.658, 0.25], ["Ir", "2a", 0, 0, 0]], "relaxed_in": "r²SCAN", "starting_structure": "a guess, made by putting other elements into another crystal's structure, and relaxing or resizing it with learned potentials"}, "ground_state": {"method": "r²SCAN", "program": "dft", "energy_above_hull_meV_per_atom": 0, "magnetic_order": "none"}, "notes_on_the_results": {"notes": ["The free electrons' plasma energy is 3.95 eV (3.6 across c and 4.5 along c). The plasmon is given for light polarised along c, where the crystal conducts best. That polarisation's ε₁ first rises through zero at 0.91 eV, but with an ε₂ of 32 that is too damped to count as a plasmon. The lowest zero that is sharp, or has little loss, is the plasmon at 10.14 eV.", "Up to 8 eV, the mean ε₂ of the transitions between bands has a local peak of 53 at 1.0 eV. For light polarised along c, the ε₂ of the transitions between bands is already over 1 at 0.3 eV, the lowest energy that is looked at, so no onset is given. A clear window, in which it stays under 1 just above the plasmon, is looked for only where the plasmon lies under 5 eV.", "At 633 nm, by axis, ε is −10 + 36i across c and 4.7 + 33i along c. Depending on the polarisation, it reflects 68% across c and 60% along c, a contrast of 8 points.", "The absorption of a small sphere of it in water has no strong, clear peak between 0.5 and 5 eV, but rises to 73 μm² per μm³ by 5 eV. The sphere's plasmon needs ε₁ near −3.5 and a small ε₂.", "From 1.56 eV to 2.22 eV, ε₁ is negative for one polarisation and positive for another, and that is the widest of several such stretches. But to count as hyperbolic it has to be larger in size than ε₂ in both, and no such range is 0.05 eV wide. Within that stretch it comes nearest at 1.85 eV, where ε is −10 + 40i across c and 9.0 + 35i along c.", "The remaining notes are on the crystal's structure and ground state.", "Learned potentials relaxed some other structures of this formula and put them higher, and DFT didn't calculate them, so one may still be lower."]}, "run_times": {"this_property": ["r²SCAN single point with independent-particle optics (12 atoms, 405 k-points, 213 bands, k·p interpolation between the k-points): 3.1 min on 4 vCPUs (Intel Xeon)."]}}